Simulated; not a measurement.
{"material": "amorphous GaTaO₄ on GaN", "family": "amorphous insulators on GaN and silicon carbide", "design": {"channel": "GaN", "host": "Ta", "guest": "Ga", "share": 0.5, "nitrogen": 0}, "what": "one periodic stack of amorphous GaTaO₄ and GaN(0001), with two interfaces", "formula": "Ga139Ta19H18N120O85", "method": "Quenched from the melt with the learned potential PET-MAD, and partly relaxed in r²SCAN with the channel's inner planes held. The barriers use this stack's line-up, HSE06 edges for the channel, and dielectric-dependent PBE0 edges for the vibrating glass. The channel is two mirrored halves, whose backs are capped with hydrogen and face each other across a gap.", "check_against_measurements": {"summary": "Barriers for holes were compared with 18 photoemission values from three groups, mostly of simple oxides on GaN. A change of insulator within one group's values was 0.63 eV off, against 1.03 eV for predicting no change, but among the metal oxides alone it was hardly better than predicting no change. Barriers for electrons failed the same check (1.6 eV off, no better than no change), and oxynitrides, the interface's own dipole and the other properties are unchecked.", "properties": {"barrier for holes": {"bar": "missed, with an error in a change of 0.63 eV, where 0.5 was allowed and predicting no change gives 1.03", "least_change_taken_as_resolved": "0.65 eV"}}, "failed": {"barrier for electrons": "an error in a change of 1.63 eV, against a bar of 0.50 and 1.60 for predicting no change"}}, "known_limit": "Against 12 measured cases on GaN and SiC, ten of this method's conduction edges were within about 0.8 eV, as often high as low. MgO's was about 3 eV too low, and that of an oxide of Al and Ti 1.5 eV too high. So a change in the barrier for electrons between insulators was no better than predicting none.", "caveats": ["By our own rule, a cell is partly crystallised if its cations' strongest Bragg peak is over half a perfect crystal's. Glassy ones have 0.15 to 0.4 of it, and some lie between.", "The hybrid's gaps of these glasses can miss those of real films by about 2 eV either way. Silica's is 9.9 eV against a measured 8.9 (Afanas'ev and Stesmans, 2000), and MgO's barriers on GaN are 2.3 eV for holes and 0.1 for electrons, against a measured 1.2 and 2.8 (Supardan and colleagues, 2019)."], "against_photoemission": "This very pair wasn't compared. In the check's Ga₂O₃ on GaN, the insulator's conduction edge over the channel's valence edge is 0.38 eV below one group's measured value, and the barrier for holes is within 0.1 eV of one group's measured value. In the check's Ta₂O₅ on GaN, the insulator's conduction edge over the channel's valence edge is 0.78 eV above one group's measured value, and the barrier for holes is 0.44 eV above one group's measured value. This design may miss by another amount.", "quench_ps": 13.8, "partly_crystallised": false, "strongest_bragg_peak_of_the_cations": 0.188, "barriers_ev": {"electrons": 1.99, "holes": 0.958}, "r2scan_gap_at_one_k_point_ev": 2.17, "largest_force_left_ev_angstrom": 0.111, "structure_from_learned_potential": {"lattice_angstrom": [[9.567, 5.524, 0.0], [-9.567, 5.524, 0.0], [0.0, 0.0, 47.6]], "sites_fractional": [["Ga", 0.0049, 0.5024, 0.5894], ["Ga", 0.1676, 0.8297, 0.588], ["Ga", 0.0045, 0.9954, 0.59], ["Ga", 0.1629, 0.3302, 0.5889], ["Ga", 0.3343, 0.6675, 0.591], ["Ga", 0.3365, 0.1762, 0.5935], ["Ga", 0.5049, 0.5059, 0.5885], ["Ga", 0.668, 0.8363, 0.5861], ["Ga", 0.5032, 0.9988, 0.5894], ["Ga", 0.6705, 0.3316, 0.592], ["Ga", 0.8336, 0.6669, 0.5873], ["Ga", 0.8337, 0.1646, 0.5864], ["N", 0.1705, 0.6661, 0.5748], ["N", 0.3355, 0.0061, 0.5791], ["N", 0.1707, 0.1662, 0.5769], ["N", 0.3328, 0.4978, 0.5771], ["N", 0.4996, 0.8336, 0.575], ["N", 0.5038, 0.3347, 0.5783], ["N", 0.6684, 0.6682, 0.5742], ["N", 0.8408, 0.0007, 0.5754], ["N", 0.6667, 0.1676, 0.5752], ["N", 0.8326, 0.498, 0.5769], ["N", 0.0012, 0.8312, 0.5747], ["N", 0.0004, 0.333, 0.5747], ["Ga", 0.1673, 0.666, 0.5347], ["Ga", 0.3338, 0.0016, 0.536], ["Ga", 0.1676, 0.1665, 0.5355], ["Ga", 0.333, 0.5002, 0.5355], ["Ga", 0.499, 0.833, 0.5346], ["Ga", 0.5005, 0.3327, 0.536], ["Ga", 0.667, 0.6666, 0.5339], ["Ga", 0.8352, 0.0004, 0.5344], ["Ga", 0.6663, 0.1673, 0.5347], ["Ga", 0.833, 0.4989, 0.5354], ["Ga", 0.0002, 0.8334, 0.5344], ["Ga", 0.0005, 0.3338, 0.5344], ["N", 0.0, 0.5, 0.5214], ["N", 0.1667, 0.8333, 0.5214], ["N", 0.0, 0.0, 0.5214], ["N", 0.1667, 0.3333, 0.5214], ["N", 0.3333, 0.6667, 0.5214], ["N", 0.3333, 0.1667, 0.5214], ["N", 0.5, 0.5, 0.5214], ["N", 0.6667, 0.8333, 0.5214], ["N", 0.5, 0.0, 0.5214], ["N", 0.6667, 0.3333, 0.5214], ["N", 0.8333, 0.6667, 0.5214], ["N", 0.8333, 0.1667, 0.5214], ["Ga", 0.0, 0.5, 0.4803], ["Ga", 0.1667, 0.8333, 0.4803], ["Ga", 0.0, 0.0, 0.4803], ["Ga", 0.1667, 0.3333, 0.4803], ["Ga", 0.3333, 0.6667, 0.4803], ["Ga", 0.3333, 0.1667, 0.4803], ["Ga", 0.5, 0.5, 0.4803], ["Ga", 0.6667, 0.8333, 0.4803], ["Ga", 0.5, 0.0, 0.4803], ["Ga", 0.6667, 0.3333, 0.4803], ["Ga", 0.8333, 0.6667, 0.4803], ["Ga", 0.8333, 0.1667, 0.4803], ["N", 0.1667, 0.6667, 0.4669], ["N", 0.3333, 1.0, 0.4669], ["N", 0.1667, 0.1667, 0.4669], ["N", 0.3333, 0.5, 0.4669], ["N", 0.5, 0.8333, 0.4669], ["N", 0.5, 0.3333, 0.4669], ["N", 0.6667, 0.6667, 0.4669], ["N", 0.8333, 1.0, 0.4669], ["N", 0.6667, 0.1667, 0.4669], ["N", 0.8333, 0.5, 0.4669], ["N", 0.0, 0.8333, 0.4669], ["N", 1.0, 0.3333, 0.4669], ["Ga", 0.1667, 0.6667, 0.4258], ["Ga", 0.3333, 1.0, 0.4258], ["Ga", 0.1667, 0.1667, 0.4258], ["Ga", 0.3333, 0.5, 0.4258], ["Ga", 0.5, 0.8333, 0.4258], ["Ga", 0.5, 0.3333, 0.4258], ["Ga", 0.6667, 0.6667, 0.4258], ["Ga", 0.8333, 1.0, 0.4258], ["Ga", 0.6667, 0.1667, 0.4258], ["Ga", 0.8333, 0.5, 0.4258], ["Ga", 0.0, 0.8333, 0.4258], ["Ga", 1.0, 0.3333, 0.4258], ["N", 0.0, 0.5, 0.4123], ["N", 0.1667, 0.8333, 0.4123], ["N", 0.0, 0.0, 0.4123], ["N", 0.1667, 0.3333, 0.4123], ["N", 0.3333, 0.6667, 0.4123], ["N", 0.3333, 0.1667, 0.4123], ["N", 0.5, 0.5, 0.4123], ["N", 0.6667, 0.8333, 0.4123], ["N", 0.5, 0.0, 0.4123], ["N", 0.6667, 0.3333, 0.4123], ["N", 0.8333, 0.6667, 0.4123], ["N", 0.8333, 0.1667, 0.4123], ["Ga", 0.0, 0.5, 0.3712], ["Ga", 0.1667, 0.8333, 0.3712], ["Ga", 0.0, 0.0, 0.3712], ["Ga", 0.1667, 0.3333, 0.3712], ["Ga", 0.3333, 0.6667, 0.3712], ["Ga", 0.3333, 0.1667, 0.3712], ["Ga", 0.5, 0.5, 0.3712], ["Ga", 0.6667, 0.8333, 0.3712], ["Ga", 0.5, 0.0, 0.3712], ["Ga", 0.6667, 0.3333, 0.3712], ["Ga", 0.8333, 0.6667, 0.3712], ["Ga", 0.8333, 0.1667, 0.3712], ["N", 0.1667, 0.6667, 0.3578], ["N", 0.3333, 1.0, 0.3578], ["N", 0.1667, 0.1667, 0.3578], ["N", 0.3333, 0.5, 0.3578], ["N", 0.5, 0.8333, 0.3578], ["N", 0.5, 0.3333, 0.3578], ["N", 0.6667, 0.6667, 0.3578], ["N", 0.8333, 1.0, 0.3578], ["N", 0.6667, 0.1667, 0.3578], ["N", 0.8333, 0.5, 0.3578], ["N", 0.0, 0.8333, 0.3578], ["N", 1.0, 0.3333, 0.3578], ["H", 0.3333, 1.0, 0.3363], ["H", 0.1667, 0.1667, 0.3363], ["H", 0.3333, 0.5, 0.3363], ["H", 0.5, 0.8333, 0.3363], ["H", 0.6667, 0.6667, 0.3363], ["H", 0.6667, 0.1667, 0.3363], ["H", 0.8333, 0.5, 0.3363], ["H", 0.0, 0.8333, 0.3363], ["H", 1.0, 0.3333, 0.3363], ["Ga", 0.0012, 0.5008, 0.9997], ["Ga", 0.1645, 0.8317, 0.0005], ["Ga", 0.0, 0.999, 0.9984], ["Ga", 0.1604, 0.3276, 0.9998], ["Ga", 0.3304, 0.665, 0.0006], ["Ga", 0.326, 0.1612, 0.9989], ["Ga", 0.4983, 0.4992, 0.0071], ["Ga", 0.669, 0.8363, 0.0011], ["Ga", 0.4983, 0.9982, 0.0039], ["Ga", 0.6619, 0.3272, 0.9987], ["Ga", 0.832, 0.6649, 0.0015], ["Ga", 0.8332, 0.1758, 0.9969], ["N", 0.1664, 0.6665, 0.0139], ["N", 0.3311, 0.9994, 0.0144], ["N", 0.1646, 0.165, 0.0134], ["N", 0.3292, 0.4967, 0.0132], ["N", 0.499, 0.8302, 0.0145], ["N", 0.4957, 0.3301, 0.0129], ["N", 0.6647, 0.6674, 0.0145], ["N", 0.8359, 0.0066, 0.0115], ["N", 0.6662, 0.1657, 0.014], ["N", 0.8298, 0.4951, 0.0124], ["N", 0.9963, 0.8318, 0.0139], ["N", 0.9991, 0.3344, 0.0139], ["Ga", 0.1663, 0.6668, 0.0546], ["Ga", 0.3324, 0.9999, 0.0549], ["Ga", 0.1665, 0.1663, 0.0542], ["Ga", 0.3307, 0.4993, 0.0552], ["Ga", 0.4999, 0.8327, 0.0551], ["Ga", 0.4996, 0.3306, 0.0549], ["Ga", 0.6679, 0.6684, 0.0557], ["Ga", 0.8352, 0.0027, 0.0534], ["Ga", 0.6683, 0.1671, 0.0546], ["Ga", 0.8332, 0.4988, 0.054], ["Ga", 0.0001, 0.8341, 0.0545], ["Ga", 0.9992, 0.333, 0.0543], ["N", 0.0, 0.5, 0.068], ["N", 0.1667, 0.8333, 0.068], ["N", 0.0, 0.0, 0.068], ["N", 0.1667, 0.3333, 0.068], ["N", 0.3333, 0.6667, 0.068], ["N", 0.3333, 0.1667, 0.068], ["N", 0.5, 0.5, 0.068], ["N", 0.6667, 0.8333, 0.068], ["N", 0.5, 0.0, 0.068], ["N", 0.6667, 0.3333, 0.068], ["N", 0.8333, 0.6667, 0.068], ["N", 0.8333, 0.1667, 0.068], ["Ga", 0.0, 0.5, 0.1091], ["Ga", 0.1667, 0.8333, 0.1091], ["Ga", 0.0, 0.0, 0.1091], ["Ga", 0.1667, 0.3333, 0.1091], ["Ga", 0.3333, 0.6667, 0.1091], ["Ga", 0.3333, 0.1667, 0.1091], ["Ga", 0.5, 0.5, 0.1091], ["Ga", 0.6667, 0.8333, 0.1091], ["Ga", 0.5, 0.0, 0.1091], ["Ga", 0.6667, 0.3333, 0.1091], ["Ga", 0.8333, 0.6667, 0.1091], ["Ga", 0.8333, 0.1667, 0.1091], ["N", 0.1667, 0.6667, 0.1226], ["N", 0.3333, 1.0, 0.1226], ["N", 0.1667, 0.1667, 0.1226], ["N", 0.3333, 0.5, 0.1226], ["N", 0.5, 0.8333, 0.1226], ["N", 0.5, 0.3333, 0.1226], ["N", 0.6667, 0.6667, 0.1226], ["N", 0.8333, 1.0, 0.1226], ["N", 0.6667, 0.1667, 0.1226], ["N", 0.8333, 0.5, 0.1226], ["N", 0.0, 0.8333, 0.1226], ["N", 1.0, 0.3333, 0.1226], ["Ga", 0.1667, 0.6667, 0.1637], ["Ga", 0.3333, 1.0, 0.1637], ["Ga", 0.1667, 0.1667, 0.1637], ["Ga", 0.3333, 0.5, 0.1637], ["Ga", 0.5, 0.8333, 0.1637], ["Ga", 0.5, 0.3333, 0.1637], ["Ga", 0.6667, 0.6667, 0.1637], ["Ga", 0.8333, 1.0, 0.1637], ["Ga", 0.6667, 0.1667, 0.1637], ["Ga", 0.8333, 0.5, 0.1637], ["Ga", 0.0, 0.8333, 0.1637], ["Ga", 1.0, 0.3333, 0.1637], ["N", 0.0, 0.5, 0.1771], ["N", 0.1667, 0.8333, 0.1771], ["N", 0.0, 0.0, 0.1771], ["N", 0.1667, 0.3333, 0.1771], ["N", 0.3333, 0.6667, 0.1771], ["N", 0.3333, 0.1667, 0.1771], ["N", 0.5, 0.5, 0.1771], ["N", 0.6667, 0.8333, 0.1771], ["N", 0.5, 0.0, 0.1771], ["N", 0.6667, 0.3333, 0.1771], ["N", 0.8333, 0.6667, 0.1771], ["N", 0.8333, 0.1667, 0.1771], ["Ga", 0.0, 0.5, 0.2183], ["Ga", 0.1667, 0.8333, 0.2183], ["Ga", 0.0, 0.0, 0.2183], ["Ga", 0.1667, 0.3333, 0.2183], ["Ga", 0.3333, 0.6667, 0.2183], ["Ga", 0.3333, 0.1667, 0.2183], ["Ga", 0.5, 0.5, 0.2183], ["Ga", 0.6667, 0.8333, 0.2183], ["Ga", 0.5, 0.0, 0.2183], ["Ga", 0.6667, 0.3333, 0.2183], ["Ga", 0.8333, 0.6667, 0.2183], ["Ga", 0.8333, 0.1667, 0.2183], ["N", 0.1667, 0.6667, 0.2317], ["N", 0.3333, 1.0, 0.2317], ["N", 0.1667, 0.1667, 0.2317], ["N", 0.3333, 0.5, 0.2317], ["N", 0.5, 0.8333, 0.2317], ["N", 0.5, 0.3333, 0.2317], ["N", 0.6667, 0.6667, 0.2317], ["N", 0.8333, 1.0, 0.2317], ["N", 0.6667, 0.1667, 0.2317], ["N", 0.8333, 0.5, 0.2317], ["N", 0.0, 0.8333, 0.2317], ["N", 1.0, 0.3333, 0.2317], ["H", 0.3333, 1.0, 0.2531], ["H", 0.1667, 0.1667, 0.2531], ["H", 0.3333, 0.5, 0.2531], ["H", 0.5, 0.8333, 0.2531], ["H", 0.6667, 0.6667, 0.2531], ["H", 0.6667, 0.1667, 0.2531], ["H", 0.8333, 0.5, 0.2531], ["H", 0.0, 0.8333, 0.2531], ["H", 1.0, 0.3333, 0.2531], ["Ta", 0.006, 0.7797, 0.6505], ["O", 0.1727, 0.3064, 0.7268], ["O", 0.5667, 0.8754, 0.8228], ["O", 0.8887, 0.2709, 0.6742], ["Ta", 0.6857, 0.7126, 0.6492], ["O", 0.1706, 0.1132, 0.834], ["O", 0.2961, 0.365, 0.8755], ["O", 0.9103, 0.9675, 0.8178], ["O", 0.7931, 0.6527, 0.9643], ["O", 0.9645, 0.4289, 0.7921], ["O", 0.425, 0.6437, 0.8703], ["Ga", 0.2428, 0.6253, 0.7232], ["O", 0.4187, 0.9284, 0.7899], ["O", 0.1458, 0.325, 0.8089], ["Ta", 0.0771, 0.1406, 0.8011], ["O", 0.1572, 0.8358, 0.9628], ["Ga", 0.4939, 0.0386, 0.7572], ["O", 0.3323, 0.2341, 0.6357], ["Ga", 0.3676, 0.6468, 0.6621], ["O", 0.9807, 0.7938, 0.9171], ["O", 0.5713, 0.9432, 0.7356], ["O", 0.9995, 0.8968, 0.7258], ["O", 0.5755, 0.1949, 0.8213], ["Ga", 0.8475, 0.2453, 0.7914], ["O", 0.8856, 0.099, 0.7194], ["Ga", 0.5562, 0.8579, 0.8692], ["O", 0.51, 0.2056, 0.748], ["O", 0.3105, 0.4613, 0.6686], ["O", 0.6851, 0.4346, 0.7783], ["O", 0.6322, 0.4911, 0.8692], ["Ta", 0.3894, 0.7308, 0.7936], ["O", 0.6614, 0.2998, 0.6319], ["Ga", 0.0231, 0.2702, 0.7015], ["O", 0.3493, 0.6944, 0.6278], ["O", 0.0325, 0.5161, 0.9614], ["Ta", 0.7579, 0.9991, 0.75], ["O", 0.4387, 0.9385, 0.8602], ["O", 0.6818, 0.7882, 0.8579], ["O", 0.6057, 0.5438, 0.6776], ["Ta", 0.569, 0.5056, 0.7927], ["O", 0.0467, 0.9819, 0.6277], ["O", 0.0491, 0.1301, 0.6799], ["O", 0.698, 0.1245, 0.7691], ["Ga", 0.4606, 0.1203, 0.9454], ["O", 0.4166, 0.3904, 0.7692], ["O", 0.0815, 0.4664, 0.7084], ["Ta", 0.8033, 0.64, 0.9263], ["O", 0.4945, 0.9845, 0.9642], ["O", 0.2596, 0.1044, 0.7182], ["O", 0.1294, 0.7825, 0.625], ["Ga", 0.432, 0.4123, 0.6549], ["O", 0.8519, 0.1982, 0.8284], ["Ga", 0.575, 0.6136, 0.8769], ["O", 0.3572, 0.6743, 0.962], ["O", 0.1869, 0.1366, 0.7722], ["Ta", 0.1339, 0.9513, 0.9366], ["O", 0.826, 0.164, 0.6254], ["Ta", 0.7278, 0.8264, 0.8175], ["Ta", 0.5831, 0.6373, 0.7124], ["Ga", 0.9636, 0.541, 0.7052], ["O", 0.1511, 0.9092, 0.6765], ["O", 0.4145, 0.6058, 0.7227], ["O", 0.789, 0.4309, 0.7199], ["O", 0.0259, 0.9946, 0.9606], ["Ta", 0.1761, 0.1762, 0.8713], ["O", 0.9254, 0.1312, 0.7755], ["Ta", 0.858, 0.2232, 0.8675], ["O", 0.0066, 0.4859, 0.6267], ["O", 0.1051, 0.7031, 0.7234], ["O", 0.7378, 0.668, 0.8105], ["O", 0.5651, 0.7442, 0.6744], ["Ga", 0.09, 0.4557, 0.8191], ["O", 0.6848, 0.8368, 0.6242], ["Ga", 0.9125, 0.959, 0.7007], ["O", 0.7442, 0.3155, 0.8654], ["Ta", 0.5833, 0.318, 0.8522], ["O", 0.4731, 0.3839, 0.7174], ["O", 0.7913, 0.4707, 0.9212], ["O", 0.7238, 0.8363, 0.7203], ["O", 0.2967, 0.673, 0.7604], ["O", 0.5073, 0.3928, 0.8234], ["Ga", 0.7457, 0.2886, 0.932], ["O", 0.4963, 0.6397, 0.7974], ["Ga", 0.139, 0.1505, 0.6465], ["O", 0.5419, 0.5399, 0.6269], ["O", 0.2473, 0.6371, 0.818], ["Ga", 0.5143, 0.0142, 0.8243], ["O", 0.8468, 0.2369, 0.96], ["O", 0.5807, 0.0722, 0.6828], ["O", 0.5146, 0.8468, 0.9084], ["Ga", 0.4677, 0.9162, 0.7026], ["O", 0.5804, 0.1539, 0.9149], ["Ta", 0.0467, 0.3864, 0.9391], ["O", 0.8325, 0.687, 0.6266], ["O", 0.3193, 0.9734, 0.92], ["Ga", 0.9865, 0.33, 0.6411], ["Ga", 0.4339, 0.0437, 0.8895], ["O", 0.3483, 0.9361, 0.729], ["O", 0.0731, 0.4351, 0.8574], ["Ta", 0.164, 0.9025, 0.7152], ["Ta", 0.2984, 0.261, 0.7396], ["O", 0.8993, 0.2972, 0.9095], ["O", 0.8571, 0.827, 0.6708], ["O", 0.6573, 0.5914, 0.7445], ["O", 0.6605, 0.8439, 0.9623], ["O", 0.1615, 0.0744, 0.9037], ["O", 0.4215, 0.1877, 0.8714], ["O", 0.1391, 0.3195, 0.9616], ["O", 0.6534, 0.6549, 0.9126], ["O", 0.1149, 0.285, 0.6269], ["O", 0.1822, 0.493, 0.9131], ["O", 0.3296, 0.7427, 0.6906], ["Ta", 0.5039, 0.8335, 0.9462], ["Ta", 0.6761, 0.1556, 0.649], ["O", 0.9555, 0.6268, 0.673], ["O", 0.3134, 0.131, 0.9606], ["O", 0.7141, 0.0475, 0.8741], ["O", 0.711, 0.8651, 0.7775], ["Ta", 0.6319, 0.3964, 0.7401], ["Ga", 0.2414, 0.5007, 0.8768], ["O", 0.6186, 0.2838, 0.9616], ["O", 0.0079, 0.171, 0.8733], ["O", 0.5427, 0.0156, 0.6273]]}, "structure_after_r2scan": {"lattice_angstrom": [[9.567, 5.524, 0.0], [-9.567, 5.524, 0.0], [0.0, 0.0, 47.6]], "sites_fractional": [["Ga", 0.0055, 0.5035, 0.5895], ["Ga", 0.1673, 0.8306, 0.5883], ["Ga", 0.005, 0.9967, 0.59], ["Ga", 0.1621, 0.3306, 0.589], ["Ga", 0.3345, 0.6693, 0.591], ["Ga", 0.3366, 0.1775, 0.5935], ["Ga", 0.5043, 0.5068, 0.5883], ["Ga", 0.6686, 0.8378, 0.5856], ["Ga", 0.5034, 0.9997, 0.5897], ["Ga", 0.6703, 0.3329, 0.5918], ["Ga", 0.834, 0.6681, 0.5874], ["Ga", 0.8333, 0.1657, 0.5867], ["N", 0.1706, 0.6675, 0.5749], ["N", 0.3355, 0.0067, 0.5791], ["N", 0.1708, 0.1672, 0.5767], ["N", 0.3322, 0.4989, 0.5771], ["N", 0.5002, 0.8352, 0.5749], ["N", 0.5038, 0.3361, 0.5781], ["N", 0.6688, 0.6692, 0.5741], ["N", 0.8417, 0.0027, 0.5753], ["N", 0.6667, 0.1687, 0.5752], ["N", 0.8333, 0.4994, 0.5769], ["N", 0.0013, 0.8324, 0.5747], ["N", 1.0, 0.3336, 0.5747], ["Ga", 0.1673, 0.6663, 0.5348], ["Ga", 0.3338, 0.0017, 0.5362], ["Ga", 0.1676, 0.1667, 0.5355], ["Ga", 0.3327, 0.5003, 0.5356], ["Ga", 0.4989, 0.8334, 0.5346], ["Ga", 0.5004, 0.3328, 0.536], ["Ga", 0.667, 0.6667, 0.5339], ["Ga", 0.8355, 0.0009, 0.5345], ["Ga", 0.6664, 0.1673, 0.5348], ["Ga", 0.8332, 0.4991, 0.5355], ["Ga", 0.0001, 0.8335, 0.5345], ["Ga", 0.0003, 0.3339, 0.5345], ["N", 0.0, 0.5, 0.5214], ["N", 0.1667, 0.8333, 0.5214], ["N", 0.0, 0.0, 0.5214], ["N", 0.1667, 0.3333, 0.5214], ["N", 0.3333, 0.6667, 0.5214], ["N", 0.3333, 0.1667, 0.5214], ["N", 0.5, 0.5, 0.5214], ["N", 0.6667, 0.8333, 0.5214], ["N", 0.5, 0.0, 0.5214], ["N", 0.6667, 0.3333, 0.5214], ["N", 0.8333, 0.6667, 0.5214], ["N", 0.8333, 0.1667, 0.5214], ["Ga", 0.0, 0.5, 0.4803], ["Ga", 0.1667, 0.8333, 0.4803], ["Ga", 0.0, 0.0, 0.4803], ["Ga", 0.1667, 0.3333, 0.4803], ["Ga", 0.3333, 0.6667, 0.4803], ["Ga", 0.3333, 0.1667, 0.4803], ["Ga", 0.5, 0.5, 0.4803], ["Ga", 0.6667, 0.8333, 0.4803], ["Ga", 0.5, 0.0, 0.4803], ["Ga", 0.6667, 0.3333, 0.4803], ["Ga", 0.8333, 0.6667, 0.4803], ["Ga", 0.8333, 0.1667, 0.4803], ["N", 0.1667, 0.6667, 0.4669], ["N", 0.3333, 1.0, 0.4669], ["N", 0.1667, 0.1667, 0.4669], ["N", 0.3333, 0.5, 0.4669], ["N", 0.5, 0.8333, 0.4669], ["N", 0.5, 0.3333, 0.4669], ["N", 0.6667, 0.6667, 0.4669], ["N", 0.8333, 1.0, 0.4669], ["N", 0.6667, 0.1667, 0.4669], ["N", 0.8333, 0.5, 0.4669], ["N", 0.0, 0.8333, 0.4669], ["N", 1.0, 0.3333, 0.4669], ["Ga", 0.1667, 0.6667, 0.4258], ["Ga", 0.3333, 1.0, 0.4258], ["Ga", 0.1667, 0.1667, 0.4258], ["Ga", 0.3333, 0.5, 0.4258], ["Ga", 0.5, 0.8333, 0.4258], ["Ga", 0.5, 0.3333, 0.4258], ["Ga", 0.6667, 0.6667, 0.4258], ["Ga", 0.8333, 1.0, 0.4258], ["Ga", 0.6667, 0.1667, 0.4258], ["Ga", 0.8333, 0.5, 0.4258], ["Ga", 0.0, 0.8333, 0.4258], ["Ga", 1.0, 0.3333, 0.4258], ["N", 0.0, 0.5, 0.4123], ["N", 0.1667, 0.8333, 0.4123], ["N", 0.0, 0.0, 0.4123], ["N", 0.1667, 0.3333, 0.4123], ["N", 0.3333, 0.6667, 0.4123], ["N", 0.3333, 0.1667, 0.4123], ["N", 0.5, 0.5, 0.4123], ["N", 0.6667, 0.8333, 0.4123], ["N", 0.5, 0.0, 0.4123], ["N", 0.6667, 0.3333, 0.4123], ["N", 0.8333, 0.6667, 0.4123], ["N", 0.8333, 0.1667, 0.4123], ["Ga", 0.0, 0.5, 0.3712], ["Ga", 0.1667, 0.8333, 0.3712], ["Ga", 0.0, 0.0, 0.3712], ["Ga", 0.1667, 0.3333, 0.3712], ["Ga", 0.3333, 0.6667, 0.3712], ["Ga", 0.3333, 0.1667, 0.3712], ["Ga", 0.5, 0.5, 0.3712], ["Ga", 0.6667, 0.8333, 0.3712], ["Ga", 0.5, 0.0, 0.3712], ["Ga", 0.6667, 0.3333, 0.3712], ["Ga", 0.8333, 0.6667, 0.3712], ["Ga", 0.8333, 0.1667, 0.3712], ["N", 0.1667, 0.6667, 0.3578], ["N", 0.3333, 1.0, 0.3578], ["N", 0.1667, 0.1667, 0.3578], ["N", 0.3333, 0.5, 0.3578], ["N", 0.5, 0.8333, 0.3578], ["N", 0.5, 0.3333, 0.3578], ["N", 0.6667, 0.6667, 0.3578], ["N", 0.8333, 1.0, 0.3578], ["N", 0.6667, 0.1667, 0.3578], ["N", 0.8333, 0.5, 0.3578], ["N", 0.0, 0.8333, 0.3578], ["N", 1.0, 0.3333, 0.3578], ["H", 0.3333, 1.0, 0.3363], ["H", 0.1667, 0.1667, 0.3363], ["H", 0.3333, 0.5, 0.3363], ["H", 0.5, 0.8333, 0.3363], ["H", 0.6667, 0.6667, 0.3363], ["H", 0.6667, 0.1667, 0.3363], ["H", 0.8333, 0.5, 0.3363], ["H", 0.0, 0.8333, 0.3363], ["H", 1.0, 0.3333, 0.3363], ["Ga", 0.0019, 0.501, 0.9997], ["Ga", 0.1651, 0.8318, 0.0004], ["Ga", 0.001, 0.9988, 0.998], ["Ga", 0.1607, 0.3274, 0.9997], ["Ga", 0.331, 0.6654, 0.0004], ["Ga", 0.3265, 0.1612, 0.9988], ["Ga", 0.4994, 0.5, 0.0064], ["Ga", 0.6695, 0.8367, 0.0006], ["Ga", 0.499, 0.9987, 0.0038], ["Ga", 0.6628, 0.3278, 0.9986], ["Ga", 0.8323, 0.6651, 0.0011], ["Ga", 0.8337, 0.1759, 0.9971], ["N", 0.1671, 0.6667, 0.0139], ["N", 0.3317, 0.9995, 0.0144], ["N", 0.165, 0.1648, 0.0133], ["N", 0.3299, 0.4969, 0.013], ["N", 0.4997, 0.8306, 0.0145], ["N", 0.4963, 0.3306, 0.0129], ["N", 0.6655, 0.6682, 0.0143], ["N", 0.8367, 0.0064, 0.0115], ["N", 0.6668, 0.1661, 0.0141], ["N", 0.8306, 0.4957, 0.0125], ["N", 0.9968, 0.8317, 0.0138], ["N", 0.9999, 0.3347, 0.014], ["Ga", 0.1663, 0.6668, 0.0545], ["Ga", 0.3325, 0.9998, 0.0548], ["Ga", 0.1663, 0.1661, 0.0541], ["Ga", 0.3308, 0.4993, 0.0549], ["Ga", 0.5, 0.8328, 0.055], ["Ga", 0.4995, 0.3307, 0.0547], ["Ga", 0.668, 0.6685, 0.0555], ["Ga", 0.8352, 0.0027, 0.0533], ["Ga", 0.6682, 0.1671, 0.0546], ["Ga", 0.8333, 0.4988, 0.0539], ["Ga", 0.0001, 0.834, 0.0544], ["Ga", 0.9993, 0.3332, 0.0542], ["N", 0.0, 0.5, 0.068], ["N", 0.1667, 0.8333, 0.068], ["N", 0.0, 0.0, 0.068], ["N", 0.1667, 0.3333, 0.068], ["N", 0.3333, 0.6667, 0.068], ["N", 0.3333, 0.1667, 0.068], ["N", 0.5, 0.5, 0.068], ["N", 0.6667, 0.8333, 0.068], ["N", 0.5, 0.0, 0.068], ["N", 0.6667, 0.3333, 0.068], ["N", 0.8333, 0.6667, 0.068], ["N", 0.8333, 0.1667, 0.068], ["Ga", 0.0, 0.5, 0.1091], ["Ga", 0.1667, 0.8333, 0.1091], ["Ga", 0.0, 0.0, 0.1091], ["Ga", 0.1667, 0.3333, 0.1091], ["Ga", 0.3333, 0.6667, 0.1091], ["Ga", 0.3333, 0.1667, 0.1091], ["Ga", 0.5, 0.5, 0.1091], ["Ga", 0.6667, 0.8333, 0.1091], ["Ga", 0.5, 0.0, 0.1091], ["Ga", 0.6667, 0.3333, 0.1091], ["Ga", 0.8333, 0.6667, 0.1091], ["Ga", 0.8333, 0.1667, 0.1091], ["N", 0.1667, 0.6667, 0.1226], ["N", 0.3333, 1.0, 0.1226], ["N", 0.1667, 0.1667, 0.1226], ["N", 0.3333, 0.5, 0.1226], ["N", 0.5, 0.8333, 0.1226], ["N", 0.5, 0.3333, 0.1226], ["N", 0.6667, 0.6667, 0.1226], ["N", 0.8333, 1.0, 0.1226], ["N", 0.6667, 0.1667, 0.1226], ["N", 0.8333, 0.5, 0.1226], ["N", 0.0, 0.8333, 0.1226], ["N", 1.0, 0.3333, 0.1226], ["Ga", 0.1667, 0.6667, 0.1637], ["Ga", 0.3333, 1.0, 0.1637], ["Ga", 0.1667, 0.1667, 0.1637], ["Ga", 0.3333, 0.5, 0.1637], ["Ga", 0.5, 0.8333, 0.1637], ["Ga", 0.5, 0.3333, 0.1637], ["Ga", 0.6667, 0.6667, 0.1637], ["Ga", 0.8333, 1.0, 0.1637], ["Ga", 0.6667, 0.1667, 0.1637], ["Ga", 0.8333, 0.5, 0.1637], ["Ga", 0.0, 0.8333, 0.1637], ["Ga", 1.0, 0.3333, 0.1637], ["N", 0.0, 0.5, 0.1771], ["N", 0.1667, 0.8333, 0.1771], ["N", 0.0, 0.0, 0.1771], ["N", 0.1667, 0.3333, 0.1771], ["N", 0.3333, 0.6667, 0.1771], ["N", 0.3333, 0.1667, 0.1771], ["N", 0.5, 0.5, 0.1771], ["N", 0.6667, 0.8333, 0.1771], ["N", 0.5, 0.0, 0.1771], ["N", 0.6667, 0.3333, 0.1771], ["N", 0.8333, 0.6667, 0.1771], ["N", 0.8333, 0.1667, 0.1771], ["Ga", 0.0, 0.5, 0.2183], ["Ga", 0.1667, 0.8333, 0.2183], ["Ga", 0.0, 0.0, 0.2183], ["Ga", 0.1667, 0.3333, 0.2183], ["Ga", 0.3333, 0.6667, 0.2183], ["Ga", 0.3333, 0.1667, 0.2183], ["Ga", 0.5, 0.5, 0.2183], ["Ga", 0.6667, 0.8333, 0.2183], ["Ga", 0.5, 0.0, 0.2183], ["Ga", 0.6667, 0.3333, 0.2183], ["Ga", 0.8333, 0.6667, 0.2183], ["Ga", 0.8333, 0.1667, 0.2183], ["N", 0.1667, 0.6667, 0.2317], ["N", 0.3333, 1.0, 0.2317], ["N", 0.1667, 0.1667, 0.2317], ["N", 0.3333, 0.5, 0.2317], ["N", 0.5, 0.8333, 0.2317], ["N", 0.5, 0.3333, 0.2317], ["N", 0.6667, 0.6667, 0.2317], ["N", 0.8333, 1.0, 0.2317], ["N", 0.6667, 0.1667, 0.2317], ["N", 0.8333, 0.5, 0.2317], ["N", 0.0, 0.8333, 0.2317], ["N", 1.0, 0.3333, 0.2317], ["H", 0.3333, 1.0, 0.2531], ["H", 0.1667, 0.1667, 0.2531], ["H", 0.3333, 0.5, 0.2531], ["H", 0.5, 0.8333, 0.2531], ["H", 0.6667, 0.6667, 0.2531], ["H", 0.6667, 0.1667, 0.2531], ["H", 0.8333, 0.5, 0.2531], ["H", 0.0, 0.8333, 0.2531], ["H", 1.0, 0.3333, 0.2531], ["Ta", 0.0037, 0.7796, 0.651], ["O", 0.1759, 0.3094, 0.7262], ["O", 0.5676, 0.8768, 0.8218], ["O", 0.8874, 0.2735, 0.6745], ["Ta", 0.6849, 0.716, 0.6481], ["O", 0.1658, 0.1167, 0.8346], ["O", 0.2983, 0.3655, 0.8764], ["O", 0.9071, 0.9659, 0.8161], ["O", 0.79, 0.6499, 0.9641], ["O", 0.9543, 0.4342, 0.7955], ["O", 0.4261, 0.6438, 0.8705], ["Ga", 0.2431, 0.6287, 0.7232], ["O", 0.4145, 0.9285, 0.7903], ["O", 0.1451, 0.3315, 0.8089], ["Ta", 0.0737, 0.1461, 0.8015], ["O", 0.1597, 0.8328, 0.9627], ["Ga", 0.4882, 0.0418, 0.758], ["O", 0.3319, 0.239, 0.6357], ["Ga", 0.3669, 0.6552, 0.6619], ["O", 0.9835, 0.7901, 0.9171], ["O", 0.5733, 0.9593, 0.7353], ["O", 0.9873, 0.8871, 0.7251], ["O", 0.5853, 0.1977, 0.821], ["Ga", 0.8396, 0.2501, 0.7937], ["O", 0.8897, 0.1062, 0.7201], ["Ga", 0.5572, 0.856, 0.869], ["O", 0.4991, 0.2065, 0.7496], ["O", 0.3061, 0.4683, 0.6669], ["O", 0.6841, 0.4389, 0.7764], ["O", 0.632, 0.489, 0.8683], ["Ta", 0.3912, 0.7323, 0.7938], ["O", 0.6623, 0.3071, 0.6316], ["Ga", 0.0256, 0.2737, 0.7017], ["O", 0.3551, 0.7062, 0.6274], ["O", 0.0323, 0.5153, 0.9615], ["Ta", 0.7587, 0.0132, 0.7507], ["O", 0.4428, 0.9399, 0.8601], ["O", 0.681, 0.7862, 0.8567], ["O", 0.6015, 0.5495, 0.6772], ["Ta", 0.5682, 0.5012, 0.7932], ["O", 0.0458, 0.9823, 0.6278], ["O", 0.046, 0.1312, 0.6796], ["O", 0.6934, 0.1308, 0.7706], ["Ga", 0.4612, 0.1203, 0.9454], ["O", 0.4214, 0.4016, 0.7675], ["O", 0.0831, 0.4683, 0.7081], ["Ta", 0.8045, 0.638, 0.926], ["O", 0.4956, 0.9851, 0.9644], ["O", 0.2439, 0.0966, 0.7194], ["O", 0.1258, 0.7832, 0.6251], ["Ga", 0.4297, 0.4174, 0.6552], ["O", 0.8571, 0.1969, 0.8296], ["Ga", 0.577, 0.6134, 0.876], ["O", 0.3557, 0.674, 0.9619], ["O", 0.1852, 0.1426, 0.7731], ["Ta", 0.1351, 0.9478, 0.9365], ["O", 0.8235, 0.1682, 0.6256], ["Ta", 0.7247, 0.8234, 0.8158], ["Ta", 0.5884, 0.6553, 0.7106], ["Ga", 0.9598, 0.5372, 0.7053], ["O", 0.148, 0.9081, 0.677], ["O", 0.4163, 0.6107, 0.7215], ["O", 0.7828, 0.4196, 0.7184], ["O", 0.0261, 0.9904, 0.9604], ["Ta", 0.1785, 0.1769, 0.872], ["O", 0.9217, 0.1411, 0.7762], ["Ta", 0.8593, 0.2197, 0.8686], ["O", 0.013, 0.4887, 0.6268], ["O", 0.1001, 0.6985, 0.7238], ["O", 0.7381, 0.6657, 0.8094], ["O", 0.5666, 0.7532, 0.673], ["Ga", 0.0891, 0.4603, 0.8201], ["O", 0.6876, 0.8431, 0.6235], ["Ga", 0.91, 0.9626, 0.7008], ["O", 0.7431, 0.3103, 0.8663], ["Ta", 0.5851, 0.3148, 0.8523], ["O", 0.4638, 0.364, 0.7149], ["O", 0.7931, 0.4693, 0.9211], ["O", 0.7223, 0.8495, 0.7195], ["O", 0.3008, 0.6736, 0.7604], ["O", 0.5031, 0.3838, 0.8229], ["Ga", 0.7466, 0.2878, 0.9323], ["O", 0.5018, 0.6431, 0.798], ["Ga", 0.1383, 0.1507, 0.6465], ["O", 0.5396, 0.5433, 0.6266], ["O", 0.2494, 0.639, 0.8182], ["Ga", 0.5142, 0.0143, 0.824], ["O", 0.8469, 0.2362, 0.9604], ["O", 0.574, 0.0807, 0.6827], ["O", 0.5127, 0.8467, 0.9082], ["Ga", 0.4634, 0.9258, 0.7031], ["O", 0.5817, 0.154, 0.9151], ["Ta", 0.0479, 0.3863, 0.9392], ["O", 0.8307, 0.6878, 0.6266], ["O", 0.3213, 0.9713, 0.9202], ["Ga", 0.9853, 0.3303, 0.6415], ["Ga", 0.4363, 0.0422, 0.8897], ["O", 0.3409, 0.9351, 0.7301], ["O", 0.0746, 0.4365, 0.8584], ["Ta", 0.155, 0.8972, 0.7158], ["Ta", 0.2985, 0.2608, 0.7394], ["O", 0.8999, 0.2962, 0.91], ["O", 0.8538, 0.8271, 0.6709], ["O", 0.6627, 0.5901, 0.7389], ["O", 0.6578, 0.8429, 0.962], ["O", 0.1645, 0.0714, 0.904], ["O", 0.4218, 0.1844, 0.8711], ["O", 0.1389, 0.3173, 0.9616], ["O", 0.6562, 0.6533, 0.9118], ["O", 0.1093, 0.2806, 0.6265], ["O", 0.1849, 0.4935, 0.9137], ["O", 0.3299, 0.7495, 0.6907], ["Ta", 0.5015, 0.8332, 0.9459], ["Ta", 0.6744, 0.1627, 0.6493], ["O", 0.9517, 0.6254, 0.6732], ["O", 0.3135, 0.1298, 0.9607], ["O", 0.7164, 0.0432, 0.8749], ["O", 0.7103, 0.8695, 0.7762], ["Ta", 0.6265, 0.3947, 0.7379], ["Ga", 0.2429, 0.5008, 0.8773], ["O", 0.619, 0.2841, 0.9617], ["O", 0.0112, 0.1727, 0.8753], ["O", 0.5427, 0.0223, 0.6274]]}, "definitions": "The barrier for holes is the channel's valence edge less the insulator's, and that for electrons is the insulator's conduction edge less the channel's. By our own rule, the glass's valence edge passes over one filled level for every 20 anions, which in oxides usually puts it 0.2 to 0.7 eV under the highest, and with nitrogen can put it further. Its conduction edge passes over up to as many empty levels that are spread over fewer than ten atoms.", "run_times": ["r²SCAN and HSE06 on the channel's crystal (4 atoms): 11 s on 16 vCPUs (Intel Xeon).", "melt, quench and vibrations of the glass with PET-MAD, 6 runs (108 atoms): 844 to 2,031 s each on 4 vCPUs (AMD EPYC, Intel Xeon).", "r²SCAN relaxation of the glass in the DFT code, 6 runs (108 atoms): 240 to 804 s each on 16 vCPUs (Intel Xeon).", "levels of the glass in the DFT code, once with HSE06 and twice with dielectric-dependent PBE0, 6 runs (108 atoms): 446 to 953 s each on 16 vCPUs (Intel Xeon).", "melt and quench of the insulator on the channel with PET-MAD, 10 runs (291 atoms): 740 to 1,385 s each on 16 vCPUs (AMD EPYC, Intel Xeon).", "r²SCAN relaxation of the stack in the DFT code, 10 runs (381 atoms): 376 to 1,028 s each on 16 vCPUs (AMD EPYC, Intel Xeon)."]}